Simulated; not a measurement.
{"formula": "Li4TcH5", "space_group": "I4/m", "property": "relaxed structure and formation energy", "method": {"name": "r²SCAN", "program": "dft", "known_error": "On compounds other than oxides and halides in our tests, it missed measured formation enthalpies by 0.06 eV per atom and volumes by 1.6% on average. Its competing phases and elements may have used any of our builds. Put on one zero, their energies agreed within 0.13 meV per atom in nine of ten, but about one magnetic run in fifty ended in another state."}, "notes": ["A learned potential took the relaxation's first steps, and DFT finished it. No distortion of lower symmetry was looked for, except any that an order of spins or orbitals brings, so the crystal may be unstable against one.", "The hull is built from a list of measured and predicted phases of these elements, in the same method. Most of those were relaxed by a learned potential and then loosely by DFT, which in a few left the potential's cell as it was.", "In our tests the cohesive energies of 22 transition metals missed by 0.4 eV per atom on average, and a compound carries its elements' errors in proportion.", "The density takes Tc's mass number as 98.", "The formation energy leaves out zero-point energy, which matters with so much hydrogen.", "A label such as H1 counts that element's sites, in the structure's order.", "The formation energy is relative to bcc Li, hcp Tc and H₂ molecules.", "Our list of phases has no other structure of this formula, so none was compared.", "Technetium has no stable isotope, so this crystal is radioactive."], "structure": {"cell": {"a": 6.56, "c": 3.745}, "sites": [["Li", "8h", 0.2159, 0.3782, 0], ["Tc", "2a", 0, 0, 0], ["H", "2b", 0, 0, 0.5], ["H", "8h", 0.0607, 0.7342, 0]], "relaxed_in": "r²SCAN", "before_relaxation": {"source": "a calculated one from the Alexandria database", "space_group": "I4/m", "cell": {"a": 6.541, "c": 3.751}, "sites": [["Li", "8h", 0.214, 0.3788, 0], ["Tc", "2a", 0, 0, 0], ["H", "2b", 0, 0, 0.5], ["H", "8h", 0.0625, 0.7326, 0]]}}, "values": {"formation_energy_eV_per_atom": -0.403, "energy_above_hull_meV_per_atom": 0, "cohesive_energy_eV_per_atom": 2.83, "band_gap_eV": 0.96, "gap_is_direct": false, "least_direct_gap_eV": 1.49, "density_g_per_cm3": 2.69, "volume_Å3_per_atom": 8.06, "magnetic_order": "none", "dimensions_of_bonding": 3, "is_polar": false, "nearest_neighbours_Å": {"Tc–H": 1.79, "Li–H": 1.92}, "neighbours": {"Li": "5 H at 1.92 to 2.11 Å", "Tc": "6 H (4 at 1.79 and 2 at 1.87 Å) [TcH₆ octahedron]", "H1": "2 Tc at 1.87 Å and 4 Li at 2.03 Å", "H2": "1 Tc at 1.79 Å and 4 Li (2 at 1.92, 1 at 1.96 and 1 at 2.11 Å)"}, "shortest_distances_of_other_pairs_Å": {"Li–Li": 2.56, "Li–Tc": 2.76, "Tc–Tc": 3.75}, "lowest_mixture_of_other_formulas": [{"formula": "LiH", "space_group": "Fm-3m", "share_of_atoms": 0.733, "formation_energy_eV_per_atom": -0.468, "structure_is_from": "the Materials Project"}, {"formula": "Tc2H", "space_group": "P-3m1", "share_of_atoms": 0.133, "formation_energy_eV_per_atom": -0.092, "structure_is_from": "our own calculations"}, {"formula": "Li3TcH8", "space_group": "Cm", "share_of_atoms": 0.133, "formation_energy_eV_per_atom": -0.323, "structure_is_by_analogy": true}], "energy_above_that_mixture_meV_per_atom": -4}, "notes_on_the_results": {"notes": ["Through its 5 H, Li shares edges with 2 Li and 3 Tc, and corners with 11 Li (Li–H–Li 90 to 180°). Through its 6 H, Tc shares edges with 12 Li, and corners with 2 Tc (Tc–H–Tc 180°).", "The relaxed crystal is itself among the listed phases, one from Alexandria.", "No moments survive from a start with parallel spins.", "The band gap is indirect, from the zone-boundary point k = (0.5, 0.5, 0) to a point near k = (0, 0, 0.53). The least direct gap lies at the zone-boundary point k = (1, 0, 0). Here k is in the reciprocal axes of the conventional cell.", "At its size, the gap in r²SCAN is typically 20 to 40% too narrow, by our tests, and can be under half the real one."]}, "run_times": {"relaxation_and_ground_state": ["The learned potential PET-MAD, first guess at the structure, which DFT may not use (10 atoms): 12 s on 4 vCPUs (AMD EPYC).", "r²SCAN single point, 2 runs (10 atoms): 4 s (108 k-points, spin-polarised) and 5 s (500 k-points) on 4 vCPUs (Intel Xeon).", "r²SCAN relaxation (10 atoms, 108 k-points, 7 steps): 8 s on 4 vCPUs (Intel Xeon).", "r²SCAN single point with band energies, 2 runs (10 atoms, 108 k-points): 5 s (bands at 14 k-points) and 7 s (bands at 114 k-points) on 4 vCPUs (Intel Xeon).", "Together these used 2.7 vCPU-minutes."]}}